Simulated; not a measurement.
{"formula": "CaAl2Se2S2", "space_group": "Cccm", "property": "elastic stiffness", "method": {"name": "r²SCAN, from the stresses under strains of about 1% with the atoms relaxed, at 0 K", "program": "dft", "known_error": "In our tests of r²SCAN on semiconductors and insulators without moments, the bulk modulus was typically 6% from the measured one (167 crystals), and the shear modulus 4%, mostly too high (57)."}, "notes": ["The constants are the independent ones, in Voigt's notation, with x along a and y in the plane of a and b.", "The first three moduli are a polycrystal's, as Hill's means of Reuss's and Voigt's bounds, and they give the sound speeds and the Debye temperature. The hydrostatic bulk modulus is a single crystal's, in the limit of zero pressure. The minimum conductivity is Cahill's estimate of what vibrations alone would carry in the same solid fully disordered, at high temperature, and isn't the crystal's.", "An elastically stable crystal can still have unstable vibrations.", "The remaining notes are on the crystal's structure and ground state.", "The gap in r²SCAN is typically 20 to 30% too narrow, by our tests."], "caution": "Some of these results are doubtful; see the notes after them.", "structure": {"cell": {"a": 6.097, "b": 10.327, "c": 10.559}, "sites": [["Ca", "4a", 0, 0, 0.25], ["Al", "8l", 0.0075, 0.2639, 0], ["Se", "8k", 0.25, 0.25, 0.3289], ["S", "8l", 0.227, 0.0849, 0]], "relaxed_in": "r²SCAN", "starting_structure": "a calculated one, made by putting other elements into a structure from the Materials Project or the Crystallography Open Database and relaxing it with the learned potential PET-OMat"}, "values": {"bulk_modulus_GPa": 40.8, "shear_modulus_GPa": 22.2, "young_modulus_GPa": 56.4, "poisson_ratio": 0.27, "elastically_stable": true, "elastic_constants_GPa": {"C11": 130, "C12": 18.7, "C13": 24.0, "C22": 66.8, "C23": 18.3, "C33": 65.7, "C44": 8.2, "C55": 26.8, "C66": 25.6}, "density_g_per_cm3": 3.16, "hydrostatic_bulk_modulus_GPa": 38.8, "bulk_modulus_bounds_GPa": [38.8, 42.7], "shear_modulus_bounds_GPa": [18.8, 25.6], "universal_anisotropy_index": 1.9, "bulk_over_shear_modulus": 1.84, "young_moduli_along_x_y_z_GPa": [119, 60.5, 57.8], "linear_compressibilities_along_x_y_z_per_TPa": [4.15, 10.9, 10.7], "longitudinal_sound_speed_km_per_s": 4.72, "transverse_sound_speed_km_per_s": 2.65, "mean_sound_speed_km_per_s": 2.95, "debye_temperature_K": 306, "minimum_lattice_thermal_conductivity_W_per_m_K": 0.68}, "ground_state": {"method": "r²SCAN", "program": "dft", "energy_above_hull_meV_per_atom": 15, "magnetic_order": "none"}, "notes_on_the_results": {"notes": ["The crystal is so anisotropic that its polycrystal's shear modulus, and what follows from that, is only a rough guide."]}, "run_times": {"this_property": ["r²SCAN relaxation in a fixed cell for the elastic constants, 7 runs (14 atoms, 75 k-points): from 19 s (1 step) to 88 s (5 steps) on 4 vCPUs, summing to 5.7 min."]}}